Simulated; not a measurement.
{"formula": "MnNi3Zn4", "space_group": "Immm", "property": "plasma frequency and Fermi velocity", "method": {"name": "r²SCAN", "program": "The DFT code and BoltzTraP2 26.3.1", "known_error": "In our tests on 28 metals, its plasma frequencies missed the measured ones by 13% in the median and were mostly too high, most of all in the magnets Fe and FeSn, at 1.7 and 2.6 times the measured."}, "notes": ["BoltzTraP2 interpolated the bands from 2452 irreducible k-points. The sums over the Fermi surface are at 300 K, without spin–orbit coupling. The plasma frequency is Drude's, unscreened. All electrons are taken to have one mean free path λ, which isn't calculated. Correlations that make electrons heavier are left out.", "These are the figures of the magnetic order that is given, and can change much with that order.", "The remaining notes are on the crystal's structure and ground state.", "r²SCAN can give a metal moments that are too large, or that the real one lacks, and can choose the wrong order."], "values": {"plasma_frequency_eV": 4.74, "rms_fermi_velocity_1e5_m_per_s": 5.89, "resistivity_times_mean_free_path_1e-16_ohm_m2": 14.0, "lowest_plasma_frequency_eV": 3.6, "highest_plasma_frequency_eV": 5.57, "resistivity_times_mean_free_path_along_best_axis_1e-16_ohm_m2": 10.1, "resistivity_times_mean_free_path_along_worst_axis_1e-16_ohm_m2": 23.3, "spin_polarisation_of_current_percent": 29}, "structure": {"cell": {"a": 3.361, "b": 3.774, "c": 15.436}, "sites": [["Mn", "2a", 0, 0, 0], ["Ni", "2c", 0.5, 0.5, 0], ["Ni", "4j", 0.5, 0, 0.1248], ["Zn", "4i", 0, 0, 0.2494], ["Zn", "4j", 0.5, 0, 0.3796]], "relaxed_in": "r²SCAN", "starting_structure": "a calculated one from the Alexandria database"}, "ground_state": {"method": "r²SCAN", "program": "dft", "energy_above_hull_meV_per_atom": 39, "magnetic_order": "ferromagnetic"}, "notes_on_the_results": {"notes": ["The plasma frequency is 5.57 eV along a, 4.84 along b and 3.60 along c, with a root mean square of 4.74.", "The resistivity times λ is 10.1 × 10⁻¹⁶ Ω m² along a, 13.7 along b and 23.3 along c, with a harmonic mean of 14.0.", "The mean plasma frequency is 3.80 eV for the majority spin and 2.83 eV for the minority spin, which add in squares. In these sums the two spins have 0.13 and 0.17 states per eV and atom, with root-mean-square velocities of 7.19 and 4.67 × 10⁵ m/s. With one relaxation time, the current's spin polarisation is 29%, in favour of the majority spin."]}, "run_times": {"this_property": ["r²SCAN single point with band energies, 11 runs (8 atoms, 1,024 k-points, spin-polarised): from 13 s (bands at 130 k-points) to 30 s (bands at 613 k-points) on 16 vCPUs (AMD EPYC), summing to 4.6 min.", "BoltzTraP2, band interpolation and Boltzmann transport, 4 runs (8 atoms): from 20 s (10 bands, 346 irreducible k-points) to 77 s (11 bands, 2,452 irreducible k-points) on 4 vCPUs (AMD EPYC), summing to 2.5 min.", "Together these used 83 vCPU-minutes."]}}